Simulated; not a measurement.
{"formula": "Sr3SiO", "space_group": "Pnma", "property": "doping limits", "method": {"name": "r²SCAN+rVV10 supercells of the charged native defects, at one k-point, corrected for their size, and set against HSE06's band edges", "program": "VASP 6.6.1, with our DFT code for the band edges and the permittivity, and pydefect 0.10.1 for the correction", "known_error": "Where two crystals' limits differed by 0.75 eV or more, the one with the lower value had reached the higher measured carrier density in 26 of 26 p-type pairs, mostly against three oxides, and 36 of 47 n-type ones, and in wide gaps the limits can be too hopeful by 0.7 eV or more."}, "notes": ["A limit is the Fermi level at which the first of these native defects costs nothing, and says nothing of whether a dopant dissolves or is shallow."], "caution": "The crystal's structure or ground state is in some doubt; see the notes after the results.", "structure": {"cell": {"a": 7.099, "b": 10.046, "c": 7.103}, "sites": [["Sr", "4c", 0.0069, 0.25, 0.0559], ["Sr", "8d", 0.2237, 0.0289, 0.7234], ["Si", "4c", 0.4811, 0.25, -0.0042], ["O", "4a", 0, 0, 0]], "relaxed_in": "r²SCAN+rVV10", "starting_structure": "a measured one from the Crystallography Open Database"}, "values": {"host_band_gap_eV": 0.7, "p_type_limit_above_valence_band_eV": null, "n_type_limit_below_conduction_band_eV": null, "growth_for_these_limits": "the best for each doping"}, "ground_state": {"method": "r²SCAN+rVV10", "program": "our DFT code", "energy_above_hull_meV_per_atom": 0, "magnetic_order": "none"}, "notes_on_the_results": {"notes": ["The limits are from vacancies of Sr, Si and O; interstitial Sr, Si and O; the antisites O on Si, O on Sr, Si on Sr, Sr on O, Sr on Si and Si on O. Net charges are in brackets, with any spin. With its electrons paired, each is taken at its usual charges, or, if it has none, at growing charges of both signs, up to one that is too great for it, and beyond 4 only as far as its ions' full charges lead. Unpaired electrons are tried where one of those states has a level for them. A listed state needn't be the defect's stable one anywhere in the gap, and at a high charge may include carriers that the host traps beside it. The supercell has 60 atoms, and its images lie 10.0 Å apart. There, at one mean-value k-point, away from Γ, VASP relaxed 125 defect structures with PBEsol, and then, with r²SCAN+rVV10, each defect's best at each charge that it held. A relaxation stops, often at its first step in the second functional, once it is predicted to gain under 4 meV more in the first or 8 meV in the second, and that gain is counted. One that runs out of steps may have up to 50 meV left. The size correction (after Kumagai and Oba) uses a static permittivity of 24 to 28 by axis, from our DFT code's perturbation theory with r²SCAN. That functional gives this crystal a direct gap of only 0.50 eV, so the permittivity is a rough one, from a coarse k-mesh that avoids the points of high symmetry.", "Aligned by the mean electrostatic potential, HSE06's valence-band top lies 0.18 eV below r²SCAN+rVV10's, and its conduction-band bottom 0.06 eV above r²SCAN+rVV10's, whose gap is 0.47 eV with the supercell's settings. The chemical potentials are bounded by the crystal's competing phases, calculated in our DFT code with r²SCAN+rVV10 at 0 K, and by O₂ at 1000 K and 1 bar, with free energies from CODATA and the NIST-JANAF tables. Any lower form of its own formula is ignored.", "p-type limit: not settled, since the whole cell rearranged around one form of interstitial Si (4+), which might pin first. The structures that did settle put it at −0.53 eV or more, counted from the valence-band top into the gap. Only with the Fermi level at that value would the Si vacancy (2+) cost nothing. This is with chemical potentials, counted from the elements at 0 K, of −0.42 eV for Sr, −0.71 eV for Si and −5.66 eV for O, in equilibrium with solid SrO from the Materials Project and solid SrSi from the Materials Project.", "In that growth, with the Fermi level at the valence-band top, the formation energies, in the order in which the donors would pin it, are 1.05 eV for the Si vacancy (2+), 0.99 eV for the O vacancy (+, spin 1/2), 3.99 eV for Sr on Si (4+), 4.14 eV for interstitial Si (4+), 2.29 eV for O on Si (2+), 3.57 eV for interstitial Si (3+, spin 1/2), 2.51 eV for interstitial Si (2+), 3.83 eV for Sr on Si (3+, spin 1/2), 4.92 eV for Sr on O (3+, spin 1/2), 3.56 eV for interstitial Sr (2+), 3.60 eV for Si on Sr (2+), 4.05 eV for Sr on Si (2+, spin 1), 8.11 eV for Sr on O (4+), 2.15 eV for O on Si (+, spin 1/2), 3.29 eV for Si on Sr (+, spin 1/2), 8.08 eV for Sr on O (2+, spin 1), 4.57 eV for Sr on Si (+, spin 1/2) and 8.34 eV for Sr on O (+, spin 3/2). Where a defect costs more at a greater charge, by these energies it never takes that charge with the Fermi level in the gap. For a lower form of interstitial Sr (2+), a lower form of Si on Sr (2+) and a lower form of Sr on O (2+, spin 1) there is only a rough estimate from PBEsol, by which each would pin the Fermi level later. Around the Si vacancy (2+), its 9 nearest Sr (at first 3.19 to 3.76 Å away) move about 0.1 Å outwards.", "n-type limit: not settled, since the whole cell rearranged around one form of the Sr vacancy (2−) and one form of Si on Sr (4−), which might pin first. The structures that did settle put it at −0.55 eV or more, counted from the conduction-band bottom into the gap. Only with the Fermi level at that value would the Sr vacancy (2−) cost nothing. This is with chemical potentials, counted from the elements at 0 K, of 0.00 eV for Sr, −1.56 eV for Si and −6.09 eV for O, in equilibrium with elemental Sr and solid SrO from the Materials Project.", "In that growth, with the Fermi level at the conduction-band bottom, the formation energies, in the order in which the acceptors would pin it, are 1.10 eV for the Sr vacancy (2−), 3.72 eV for Si on Sr (4−), 1.93 eV for interstitial Si (2−), 3.40 eV for Si on Sr (3−, spin 1/2), 2.90 eV for O on Sr (2−), 3.71 eV for Si on Sr (2−, spin 1), 2.07 eV for interstitial Si (−, spin 1/2), 4.15 eV for Si on O (2−), 5.32 eV for Sr on Si (2−), 3.99 eV for Si on Sr (−, spin 1/2), 4.34 eV for Si on O (−, spin 1/2), 9.19 eV for Sr on O (2−) and 8.54 eV for Sr on O (−, spin 1/2). Where a defect costs more at a greater charge, by these energies it never takes that charge with the Fermi level in the gap. For a lower form of O on Sr (2−) and O on Sr (4−) there is only a rough estimate from PBEsol, by which each would pin the Fermi level later. Around the Sr vacancy (2−), its 2 nearest O (at first 2.54 Å away) move about 0.15 Å outwards.", "The O vacancy (2+), the Si vacancy (4+), the Si vacancy (3+), interstitial Si (+), O on Sr (2+), O on Sr (+), Si on Sr (4+), Si on Sr (3+), Sr on Si (6+) and Sr on Si (5+) are left out, since each doesn't hold that charge here, and takes electrons from the valence band or from distant atoms. Interstitial Sr (+), the Si vacancy (4−), the Si vacancy (2−), the Si vacancy (3−), the Si vacancy (−), interstitial O (2−), interstitial O (−), interstitial Si (4−), interstitial Si (3−), Si on Sr (6−), Si on Sr (5−), Sr on O (4−), Sr on O (3−), Sr on Si (4−), Sr on Si (−) and Sr on Si (3−) are left out, since each doesn't hold that charge here, and gives electrons to the conduction band or to distant atoms. Whether a defect holds a charge was tested only in PBEsol or r²SCAN, so a state that is left out might be held with the Fermi level between r²SCAN's band edge and HSE06's. A hole or an electron in a wide orbital that is made of a band's own states is taken to move with that band's edge from r²SCAN to HSE06. The formation energies above include that change, which is 0.35 eV for interstitial Si (2+), 0.35 eV for interstitial Si (4+), 0.35 eV for Si on Sr (2+), 0.18 eV for Si on Sr (+, spin 1/2), 0.12 eV for Sr on O (2−) and 0.23 eV for Sr on Si (2−).", "The remaining notes are on the crystal's structure and ground state.", "In r²SCAN+rVV10, a gap as narrow as this crystal's is often half the real one, or less."]}, "run_times": {"this_property": ["Our DFT code, r²SCAN single point, 2 runs (20 atoms): 13 s (24 k-points) and 24 s (72 k-points) on 4 vCPUs (AMD EPYC).", "Our DFT code, r²SCAN single point with band energies (20 atoms, 54 k-points, bands at 74 k-points): 15 s on 16 vCPUs (AMD EPYC).", "Our DFT code, r²SCAN single point with band energies, 2 runs (20 atoms): 17 s (54 k-points, bands at 5 k-points) and 17 s (32 k-points, bands at 4 k-points) on 4 vCPUs (AMD EPYC).", "Our DFT code, HSE06 single point (20 atoms, 32 k-points): 62 s on 32 vCPUs (AMD EPYC).", "Our DFT code, r²SCAN DFPT permittivity and Born charges with their ground state (20 atoms, 3×3×3 k-mesh): 3.2 min on 16 vCPUs (AMD EPYC).", "Our DFT code, r²SCAN DFPT Γ-point phonons with their ground state (20 atoms, 3×3×3 k-mesh): 28 min on 16 vCPUs (AMD EPYC).", "pydefect, finite-size charge corrections, 163 runs: 2 to 3 s each on 4 vCPUs, summing to 6.7 min.", "Its runs, timed or not, include those on the perfect crystal, and any on an element, but not those behind its hull of competing phases."]}}